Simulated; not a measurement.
{"material": "amorphous Ta₈₉Si₁₁ oxide", "family": "optical oxide films and glasses", "design": {"base": "Ta", "second": "Si", "second_percent": 11, "third": null, "third_percent": 0, "fourth": null, "fourth_percent": 0}, "nominal_atomic_percent": {"O": 70.97, "Si": 3.19, "Ta": 25.83}, "method": "One cell of this glass, which learned potentials quenched from the melt and DFT then relaxed. One cell's values scatter about the glass's. Springs kept the hot anions from pairing. So fast a quench leaves more disorder than a real glass has, and the composition may really crystallise or unmix. VASP then calculated the cells in r²SCAN+rVV10 at one k-point, without spin. A cell counts as relaxed if no force is over 0.15 eV/Å. A learned potential proposes how the ions follow a strain or a field, and directions in which it slides are pinned. That can leave one cell's modulus a fifth too high. The moduli are Voigt's averages, an upper bound. Neighbours are counted within 1.32 times the cation's usual distance to its three nearest anions, and their means are over the cations. The mean bond length averages each kind of bond's median. The formation energy is from the elements' crystals and molecules, whose runs had their own cutoff and k-meshes, with no correction. The electrons' responses are plain r²SCAN's. The spectrum is of independent electrons on a finer mesh, with the empty bands raised by HSE06's shift. Tauc's line is fitted where α is 30,000 to 200,000 per cm, and no gap is given where it ends well below the cells' lowest transitions. The index is at 633 nm, from ε∞ in a finite field, with that spectrum's dispersion.", "check_against_measurements": {"summary": "Against measurements on dense films and bulk glasses of oxides and oxynitrides, this method's mean error, and its root-mean-square error in a change, were: density 1% low and 5% (45 cases); Young's modulus 18% low and 21% (29 cases); index 1% high and 3% (34 cases); dielectric constant κ 3% low and 37% (76 cases); Tauc gap 13% low and 23% (31 cases, and 1 with no value). Over amorphous materials of all sorts, they were 1% high and 2% for 50 bond lengths, and 1% high and 13% for 53 coordination numbers. No formation energy or thermal conductivity was compared.", "properties": {"density": {"bar": "met", "least_change_taken_as_resolved": "12%"}, "Young's modulus": {"bar": "missed, with an error in a change of 21% (23% among films), against a bar of 11% and 64% for predicting no change", "least_change_taken_as_resolved": "26%"}, "refractive index": {"bar": "missed, with an error in a change of 4.1% among films, against a bar of 3.5% and 19% for predicting no change", "least_change_taken_as_resolved": "7%"}, "dielectric constant κ": {"bar": "missed, with an error in a change of 37% (45% among films), against a bar of 15% and 90% for predicting no change", "least_change_taken_as_resolved": "57%"}, "Tauc gap": {"bar": "missed, with an error in a change of 23%, against a bar of 9% and 39% for predicting no change", "least_change_taken_as_resolved": "26%"}, "mean bond length": {"bar": "missed, with an error in a change of 2.7% among films, against a bar of 2% and 22% for predicting no change", "least_change_taken_as_resolved": "4%"}, "mean coordination number": {"bar": "missed, with an error in a change of 13% (15% among films), against a bar of 10% and 69% for predicting no change", "least_change_taken_as_resolved": "17%"}}}, "atoms_in_the_cell": {"O": 71, "Si": 3, "Ta": 26}, "density_g_per_cm3": 6.985, "youngs_modulus_gpa": 88.95, "mean_coordination": 5.379, "mean_bond_length_angstrom": 1.924, "formation_energy_ev_per_atom": -3.013, "static_dielectric_constant": 16.479, "refractive_index": 2.051, "tauc_gap_ev": 4.685, "bulk_modulus_gpa": 60.79, "shear_modulus_gpa": 35.406, "electronic_dielectric_constant": 4.038, "hse06_gap_between_levels_at_gamma_ev": 4.783, "failures": [], "structure_from_the_learned_potential": {"cubic_cell_side_angstrom": 11.276, "positions_angstrom": {"O": [[11.138, 10.813, 1.163], [2.22, 1.204, 1.938], [7.834, 9.814, 5.676], [11.16, 10.847, 6.799], [5.858, 5.502, 6.159], [6.892, 8.182, 8.804], [9.359, 0.838, 4.717], [8.81, 0.128, 10.697], [0.183, 5.251, 3.854], [2.076, 4.339, 6.589], [1.801, 9.124, 0.149], [3.486, 10.766, 5.603], [4.259, 3.83, 8.143], [0.993, 6.411, 8.657], [6.952, 1.489, 9.48], [9.114, 3.766, 4.451], [5.401, 11.04, 10.381], [7.286, 4.897, 1.948], [0.535, 4.475, 1.359], [9.085, 9.105, 2.698], [2.68, 0.124, 10.748], [8.811, 5.149, 11.199], [10.124, 9.303, 5.009], [3.13, 7.514, 9.813], [5.047, 0.458, 3.894], [9.632, 6.234, 2.169], [8.908, 0.653, 2.108], [2.294, 6.266, 2.16], [10.72, 4.881, 6.614], [9.814, 3.055, 10.078], [6.387, 0.071, 7.386], [4.815, 9.442, 8.411], [2.596, 6.975, 6.262], [1.451, 2.842, 8.714], [5.671, 1.548, 1.119], [5.09, 3.592, 3.335], [9.568, 9.052, 11.014], [5.238, 8.447, 11.103], [6.717, 8.256, 3.444], [4.905, 9.722, 2.233], [9.548, 3.15, 1.571], [7.121, 3.699, 7.984], [6.788, 2.135, 5.833], [9.033, 1.213, 7.383], [1.77, 1.356, 6.483], [8.726, 6.778, 4.894], [4.058, 5.726, 4.382], [1.403, 9.343, 5.277], [2.542, 3.736, 2.919], [2.306, 10.061, 2.766], [4.916, 6.768, 2.009], [0.069, 8.929, 9.163], [4.074, 8.38, 4.467], [4.082, 2.525, 5.706], [11.189, 2.24, 3.344], [7.508, 2.803, 0.204], [0.379, 6.891, 0.205], [5.917, 8.284, 6.182], [0.796, 2.19, 0.196], [8.739, 9.924, 8.001], [7.54, 7.333, 0.975], [4.526, 6.694, 7.745], [7.212, 10.226, 0.951], [3.816, 1.28, 8.343], [2.357, 10.187, 8.232], [7.2, 2.373, 3.196], [11.273, 7.134, 5.758], [0.323, 7.864, 3.246], [11.13, 0.337, 9.418], [4.666, 4.319, 1.041], [5.85, 5.873, 9.661]], "Si": [[8.961, 3.55, 0.108], [8.323, 5.965, 1.258], [0.219, 8.412, 4.746]], "Ta": [[9.159, 10.273, 1.226], [9.46, 10.973, 6.154], [4.477, 6.95, 5.769], [9.187, 2.194, 3.234], [1.138, 5.966, 6.899], [2.879, 2.749, 7.201], [5.495, 2.128, 4.511], [5.693, 4.951, 7.963], [9.885, 10.125, 9.509], [3.81, 11.025, 9.31], [6.623, 9.442, 7.455], [6.162, 3.369, 1.658], [5.043, 7.61, 9.44], [10.01, 5.304, 4.958], [3.786, 5.229, 2.6], [5.922, 8.231, 1.575], [1.707, 10.806, 1.11], [0.347, 6.241, 2.04], [0.159, 2.131, 9.801], [1.868, 10.739, 6.533], [1.17, 2.803, 2.106], [8.287, 8.497, 4.311], [1.291, 7.822, 10.153], [6.821, 0.641, 11.199], [7.292, 1.781, 7.68], [3.889, 10.077, 3.78]]}}, "structure_relaxed_by_dft": {"cubic_cell_side_angstrom": 11.209, "positions_angstrom": {"O": [[11.026, 10.664, 1.639], [2.319, 1.166, 2.216], [7.638, 9.97, 5.623], [11.019, 10.679, 6.734], [5.677, 5.31, 6.136], [6.882, 8.223, 8.897], [9.347, 0.701, 4.446], [9.007, 0.095, 10.748], [0.187, 5.14, 3.75], [1.97, 4.251, 6.581], [1.423, 9.292, 11.197], [3.258, 10.964, 5.406], [4.083, 3.93, 8.242], [1.009, 6.383, 8.574], [7.327, 1.299, 9.424], [9.047, 3.659, 4.405], [5.49, 11.104, 10.239], [7.186, 4.898, 1.782], [0.609, 4.327, 1.234], [8.607, 9.143, 2.87], [2.784, 0.13, 10.744], [8.792, 5.109, 11.013], [9.874, 9.097, 5.007], [3.089, 7.573, 9.792], [5.0, 0.659, 3.874], [9.553, 6.124, 2.09], [8.496, 0.693, 1.882], [2.256, 6.271, 2.062], [10.637, 4.821, 6.567], [9.855, 2.953, 10.028], [6.266, 0.112, 7.382], [4.817, 9.384, 8.3], [2.691, 6.862, 6.229], [1.541, 2.789, 8.915], [5.685, 1.494, 1.109], [5.079, 3.756, 3.292], [9.645, 8.981, 11.062], [5.095, 8.612, 11.1], [6.601, 7.649, 3.416], [5.312, 9.717, 2.539], [9.481, 3.133, 1.513], [6.947, 3.637, 8.087], [6.754, 2.231, 5.801], [8.969, 1.25, 7.113], [1.609, 1.374, 6.614], [8.66, 6.636, 4.965], [4.11, 5.962, 4.196], [1.296, 9.322, 5.119], [2.551, 3.821, 2.998], [2.568, 9.869, 2.469], [4.866, 6.79, 1.732], [11.171, 8.771, 8.953], [4.262, 8.639, 4.767], [4.011, 2.587, 5.763], [11.082, 2.242, 3.34], [7.45, 2.803, 0.113], [0.375, 6.785, 0.147], [6.392, 8.022, 6.104], [0.776, 1.705, 0.434], [8.615, 9.915, 7.976], [7.552, 7.32, 0.801], [4.671, 6.807, 7.711], [7.202, 10.008, 0.729], [3.857, 1.321, 8.325], [2.39, 10.141, 8.136], [7.122, 2.465, 3.163], [0.047, 7.035, 5.618], [0.207, 7.797, 3.123], [11.152, 0.244, 9.287], [4.551, 4.213, 0.951], [5.736, 5.879, 9.736]], "Si": [[8.923, 3.515, 0.033], [8.27, 5.923, 1.13], [0.107, 8.352, 4.635]], "Ta": [[9.158, 10.132, 1.361], [9.348, 10.906, 5.982], [4.559, 6.953, 5.708], [9.079, 2.152, 3.127], [1.142, 5.932, 6.819], [2.804, 2.712, 7.266], [5.423, 2.321, 4.531], [5.569, 4.946, 8.012], [9.84, 10.018, 9.47], [3.877, 10.971, 9.267], [6.653, 9.422, 7.47], [6.094, 3.33, 1.587], [5.031, 7.635, 9.488], [9.949, 5.204, 4.903], [3.809, 5.309, 2.452], [6.029, 8.258, 1.525], [1.656, 10.875, 1.131], [0.326, 6.131, 1.983], [0.239, 1.971, 9.897], [1.749, 10.681, 6.48], [1.239, 2.788, 2.223], [7.898, 8.291, 4.524], [1.228, 7.798, 10.056], [6.971, 0.617, 11.206], [7.254, 1.765, 7.638], [3.945, 10.189, 3.751]]}}, "run_times": ["melt and quench on the learned potential PET-MAD-S 1.6, 5 runs (100 atoms): 4,510 to 5,148 s each on 4 vCPUs (AMD EPYC, Intel Xeon).", "r²SCAN+rVV10 relaxation in VASP, 6 runs (100 to 103 atoms): 278 to 1,186 s each on 16 vCPUs (AMD EPYC, Intel Xeon).", "r²SCAN response to a field in VASP, 4 runs (100 to 103 atoms): 1,064 to 2,287 s each on 16 vCPUs (AMD EPYC, Intel Xeon).", "r²SCAN response to a field in VASP (again, by damped steps, as the Born charges had missed their sum rule), 3 runs (100 atoms): 3,144 to 5,110 s each on 16 vCPUs (AMD EPYC).", "r²SCAN+rVV10 force constants in VASP, 4 runs (100 to 103 atoms): 480 to 1,070 s each on 16 vCPUs (AMD EPYC, Intel Xeon).", "r²SCAN+rVV10 elastic constants in VASP, 6 runs (100 to 103 atoms): 805 to 1,182 s each on 16 vCPUs (AMD EPYC, Intel Xeon).", "HSE06 levels in VASP, 4 runs (100 to 103 atoms): 197 to 302 s each on 16 vCPUs (AMD EPYC, Intel Xeon).", "r²SCAN optical spectrum in VASP, 4 runs (100 to 103 atoms): 574 to 918 s each on 16 vCPUs (AMD EPYC, Intel Xeon).", "melt and quench on the learned potential PET-MAD-S 1.6 (with VASP's single points, to correct its pressure) (103 atoms): 8,124 s on 4 vCPUs (AMD EPYC)."]}